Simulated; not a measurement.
{"formula": "K2Li3FeO4", "space_group": "P2_1/c", "property": "orbital make-up of the electronic states", "method": {"name": "r²SCAN+U (U = 2.5 eV on Fe), with Löwdin's projections of the states", "program": "our DFT code", "known_error": "In our tests on eleven compounds of Cr to Ni, VASP's U, which acts on other orbitals than our DFT code's, gave the d states 1 to 9 points more of the valence edge, in one made the lowest empty state another band's, and moved the d states' centre up by up to 0.4 eV and the anion's p down by up to 0.6 in the five where those were compared, while another choice of orbitals often changes a share by 10 to 60% of itself."}, "notes": ["Our DFT code projects the states on free atoms' orbitals, made orthogonal by Löwdin's method, and our own script averages over energy, so counts and shares are approximate.", "A shell's centre is the mean energy of the middle 80% of its filled states, over all its element's atoms, and its marks are the means around their 10% and 90% points. Its count includes its share of the bonds, so a formally empty shell has one too.", "What a shell has below the lowest energy that is counted, as in the 2s bands of N, O and F, is left out, so its count can be short.", "Energies are from the valence-band top, and states are counted down to −12 eV, or −17 for K 3p. A shell may have gaps between its marks, so its centre is a mean and needn't be a level. Weight in a distant band can pull a mark far out, and the centre too.", "The U lowers the filled states of the shell that it acts on and raises the empty ones, so these figures depend on its size.", "The shares of the highest filled and the lowest empty state are means over any states that are degenerate with them. Those within 0.3 eV can differ, since a flatter band nearby can outweigh that state.", "The rest of the states lies in shells that aren't named, such as most elements' outer s, or in no orbital, as between the atoms. Most metals' empty p shells aren't projected on, so their neighbours' counts and shares take in part of that weight.", "The remaining notes are on the crystal's structure and ground state.", "In our tests on oxides, the gap in r²SCAN with a U missed measured ones by 0.5 eV on average, and was about as often too wide as too narrow.", "r²SCAN+U can choose the wrong magnetic order, or give one to a crystal that really has none."], "structure": {"cell": {"a": 5.546, "b": 8.745, "c": 10.975, "beta": 111.3}, "sites": [["K", "4e", 0.2019, 0.007, 0.3605], ["K", "4e", 0.2182, 0.2257, 0.6081], ["Li", "4e", 0.1194, 0.7386, 0.7007], ["Li", "4e", 0.1256, 0.0079, 0.9286], ["Li", "4e", 0.404, 0.5349, 0.2967], ["Fe", "4e", 0.4001, 0.712, 0.563], ["O", "4e", 0.2426, 0.549, 0.6225], ["O", "4e", 0.2418, 0.1763, 0.8553], ["O", "4e", 0.265, 0.6895, 0.3791], ["O", "4e", 0.2803, 0.6063, 0.1154]], "relaxed_in": "r²SCAN+U (U = 2.5 eV on Fe)", "starting_structure": "a calculated one from the Materials Project"}, "values": {"filled_shells": {"K 3p": {"electrons_per_atom": 5.9, "centre_eV": -12.97, "lower_mark_eV": -13.3, "upper_mark_eV": -12.7}, "Fe 3d": {"electrons_per_atom": 5.8, "centre_eV": -4.71, "lower_mark_eV": -5.7, "upper_mark_eV": -0.9}, "O 2p": {"electrons_per_atom": 5.3, "centre_eV": -1.8, "lower_mark_eV": -3.4, "upper_mark_eV": -0.5}}, "shares_within_0.3_eV_of_the_valence_band_top_percent": {"O 2p": 80, "Fe 3d": 17, "the rest": 4}, "shares_within_0.3_eV_of_the_conduction_band_bottom_percent": {"Fe 3d": 78, "O 2p": 15, "the rest": 7}, "shares_of_the_highest_filled_state_percent": {"O 2p": 81, "Fe 3d": 16, "the rest": 3}, "shares_of_the_lowest_empty_state_percent": {"Fe 3d": 83, "O 2p": 13, "the rest": 5}}, "ground_state": {"method": "r²SCAN+U", "program": "our DFT code", "energy_above_hull_meV_per_atom": 0, "magnetic_order": "antiferromagnetic"}, "notes_on_the_results": {"notes": ["The highest energy at which K 3p holds most of the states is −12.65 eV, and the next band begins 6.90 eV above that."]}, "run_times": {"this_property": ["Our DFT code, r²SCAN+U single point with density of states (40 atoms, 45 k-points, 420-point k-mesh for the density of states, spin-polarised): 9.7 min on 16 vCPUs (AMD EPYC)."]}}